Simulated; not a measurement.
{"formula": "YCrO3", "space_group": "Pnma", "property": "lattice thermal conductivity", "of": {"temperature_K": 600}, "method": {"name": "the phonons' Boltzmann equation with three-phonon, four-phonon and isotope scattering but none by spins, and wave-like tunnelling between branches, on forces from r²SCAN+U", "program": "The DFT code, phono3py 4.13 and FourPhonon 1.3, with our own scripts for the force constants", "known_error": "In our test of r²SCAN near 300 K on 44 crystals that are bonded in three dimensions, it lay typically 13% above single crystals' measured values and 50% above polycrystals', and one in ten was off by a factor of 2. None of those was a metal or a magnet, or held hydrogen."}, "notes": ["The crystal is taken as perfectly ordered, and any mixing of its elements on one kind of site, as in a solid solution, would usually lower the conductivity, and greatly if their masses differ widely.", "The conductivity is a mean over directions, for the perfect lattice as it is at 0 K, whether or not that survives to this temperature.", "The force constants were fitted to the forces in 70 randomly displaced supercells, with Born charges found by perturbation theory with PBEsol+U, on the crystal as relaxed in that, with a U of 2.8 eV on Cr.", "The forces are those of the antiferromagnetic state that was calculated, at 0 K. Heat that the spins carry is left out, and so is their scattering of phonons. That scattering would lower the lattice's part, above all where the spins are disordered. In our test at 300 K, MnF₂, MnO and MnTe, and NiO and Fe₂O₃ with a U, came out at 0.7 to 1.4 times their measured conductivities, but Cr₂O₃ at 3.4 times.", "The strongest bonds set the cubic forces' share, which says little of a loosely held atom.", "The carriers' medians are weighted by the heat that each mode carries, and that of the free path needn't be the product of the other two. These medians follow whichever modes still carry the heat, so more scattering can raise them.", "Branches are counted from the lowest at each wavevector.", "The phonons' mesh has 315 wavevectors, and a listed mode's share of the heat is that of all its equivalent wavevectors together. The modes nearest Γ also stand for the longer waves that the mesh misses, so their shares, and those of the lowest frequencies, depend on the mesh.", "Tunnelling between branches is in the conductivity, and is left out of the shares of the heat and of the medians.", "The grains' walls are taken to scatter every phonon. The values by axis within one grain have the bulk crystal's tunnelling.", "An element's sites are numbered in the order in which the structure lists them.", "The heat capacity and the diffusivity too are the vibrations' alone.", "Wavevectors q are in the reciprocal axes of the conventional cell.", "The remaining notes are on the crystal's structure and ground state.", "In our tests on oxides, the gap in r²SCAN with a U missed measured ones by 0.5 eV on average, and was about as often too wide as too narrow.", "r²SCAN+U can choose the wrong magnetic order, or give one to a crystal that really has none."], "structure": {"cell": {"a": 5.532, "b": 7.548, "c": 5.246}, "sites": [["Y", "4c", 0.0671, 0.25, 0.4822], ["Cr", "4a", 0, 0, 0], ["O", "4c", 0.4638, 0.25, 0.6065], ["O", "8d", 0.1984, 0.5545, 0.6937]], "relaxed_in": "r²SCAN+U (U = 1 eV on Cr)", "starting_structure": "a calculated one from the Materials Project"}, "values": {"conductivity_W_per_m_K": 4.7, "conductivity_by_axis_W_per_m_K": {"a": 4.7, "b": 4.6, "c": 4.7}, "isotopically_pure_conductivity_W_per_m_K": 4.7, "conductivity_in_100_nm_grains_W_per_m_K": 3.5, "conductivity_by_axis_within_one_100_nm_grain_W_per_m_K": {"a": 3.5, "b": 3.6, "c": 3.4}, "frequency_below_which_heat_is_carried_in_100_nm_grains_cm-1": {"50%": 91, "90%": 299}, "percent_of_heat_by_the_lowest_three_branches_in_100_nm_grains": 68, "lattice_thermal_diffusivity_mm2_per_s": 1.3, "isochoric_heat_capacity_MJ_per_m3_K": 3.5, "heat_carriers": {"median_free_path_nm": 27, "median_speed_km_per_s": 3.8, "median_lifetime_ps": 5.9, "percent_of_heat_capacity_that_carries_half_the_heat": 0.43}, "frequency_below_which_heat_is_carried_cm-1": {"50%": 79, "90%": 263}, "percent_of_heat_by_frequency_cm-1": {"0 to 50": 18, "50 to 100": 50, "100 to 150": 13, "150 to 200": 4, "200 to 250": 5, "250 to 300": 4, "300 to 350": 3, "over 350": 5}, "percent_of_heat_by_branch": {"1": 26, "2": 22, "3": 28, "4": 2, "5": 1, "6": 1, "7 to 60": 20}, "modes_that_carry_the_most_heat": [{"branch": 3, "at": "q = (0, 0, 1/9)", "equivalent_wavevectors": 2, "frequency_cm-1": 53, "speed_km_per_s": 7.3, "lifetime_ps": 26, "percent_of_heat": 5.9}, {"branch": 3, "at": "q = (1/7, 0, 0)", "equivalent_wavevectors": 2, "frequency_cm-1": 65, "speed_km_per_s": 7.2, "lifetime_ps": 14, "percent_of_heat": 4.2}, {"branch": 3, "at": "q = (0, 1/5, 0)", "equivalent_wavevectors": 2, "frequency_cm-1": 67, "speed_km_per_s": 7.1, "lifetime_ps": 12, "percent_of_heat": 3.5}, {"branch": 3, "at": "q = (0, 1/5, 1/9)", "equivalent_wavevectors": 4, "frequency_cm-1": 83, "speed_km_per_s": 6.8, "lifetime_ps": 7.0, "percent_of_heat": 3.0}, {"branch": 1, "at": "q = (1/7, 0, 1/9)", "equivalent_wavevectors": 4, "frequency_cm-1": 42, "speed_km_per_s": 3.7, "lifetime_ps": 23, "percent_of_heat": 2.9}, {"branch": 3, "at": "q = (1/7, 0, 1/9)", "equivalent_wavevectors": 4, "frequency_cm-1": 87, "speed_km_per_s": 7.2, "lifetime_ps": 5.9, "percent_of_heat": 2.8}, {"branch": 3, "at": "q = (1/7, 1/5, 0)", "equivalent_wavevectors": 4, "frequency_cm-1": 94, "speed_km_per_s": 7.0, "lifetime_ps": 5.8, "percent_of_heat": 2.7}, {"branch": 3, "at": "q = (1/7, 1/5, 1/9)", "equivalent_wavevectors": 8, "frequency_cm-1": 107, "speed_km_per_s": 6.4, "lifetime_ps": 3.9, "percent_of_heat": 2.7}], "heat_capacity_weighted_anharmonic_linewidth_percent_of_frequency": 3.1, "cubic_forces_at_classical_thermal_displacements_percent_of_harmonic": 19, "four_phonon_percent_of_heat_carrying_phonons_scattering": 10, "tunnelling_percent_of_conductivity": 12}, "ground_state": {"method": "r²SCAN+U", "program": "dft", "energy_above_hull_meV_per_atom": 0, "magnetic_order": "antiferromagnetic"}, "notes_on_the_results": {"notes": ["The conductivity would be 10% higher without four-phonon scattering, and unchanged in the relaxation-time approximation.", "Our own correction for the longest sound waves, which phono3py's mesh samples poorly, gives 16% of the conductivity.", "Tunnelling isn't calculated again for the mean values without four-phonon scattering, with one isotope of each element and in grains, but is held at 0.57 W/(m K).", "By the fitted force constants, the lowest optical mode at Γ is 112 cm⁻¹, with 73% of its kinetic energy on Y, 17% on O (16% on O2) and 11% on Cr; and the lowest mode of the waves that double the cell, at q = (0, 1/2, 0), is 87 cm⁻¹, moving the atoms mostly along c, with 55% of its kinetic energy on Y, 23% on O (16% on O2) and 22% on Cr.", "A separate calculation of its harmonic spectrum, by frozen waves, found no imaginary mode at its own wavevectors."]}, "run_times": {"this_property": ["Drawing of randomly displaced supercells: 2 s on 4 vCPUs (AMD EPYC).", "r²SCAN+U single point, 74 runs (spin-polarised): from 14 s (60 atoms, 6 k-points) to 65 s (100 atoms, 6 k-points) on 16 vCPUs (AMD EPYC), summing to 36 min.", "PBEsol+U single point (20 atoms, 54 k-points, spin-polarised): 14 s on 4 vCPUs (AMD EPYC).", "PBEsol+U single point (20 atoms, 200 k-points, spin-polarised): 11 s on 16 vCPUs (AMD EPYC).", "PBEsol+U relaxation (20 atoms, 54 k-points, spin-polarised, 6 steps): 7 s on 16 vCPUs (AMD EPYC).", "PBEsol+U single point with band energies, 2 runs (20 atoms, 200 k-points, spin-polarised): 16 s (bands at 51 k-points) and 23 s (bands at 101 k-points) on 16 vCPUs (AMD EPYC).", "PBEsol+U DFPT permittivity and Born charges with their ground state (20 atoms, 72 k-points, 288-point k-mesh for the field's response in a reduced basis, spin-polarised): 4.1 min on 16 vCPUs (AMD EPYC).", "phono3py and FourPhonon, phonon Boltzmann transport with three-phonon scattering and randomly sampled four-phonon processes, after a fit of force constants to given forces (20 atoms, 315 three-phonon q-points): 3.8 min on 16 vCPUs (AMD EPYC).", "Together these used 12 vCPU-hours."]}}